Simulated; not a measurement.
{"formula": "Mn4NiPt5", "space_group": "Pmmm", "property": "altermagnetism and spin splitting", "method": {"name": "r²SCAN", "program": "dft", "known_error": "Its classing of a given order agreed with a second analysis for all 137 antiferromagnets in our tests, so it is as sure as the calculated order and structure."}, "notes": ["The values leave out spin–orbit coupling.", "The remaining notes are on the crystal's structure and ground state.", "r²SCAN can give a metal moments that are too large, or that the real one lacks, and can choose the wrong order.", "r²SCAN's large moments on Mn made several metals' volumes over 5% too large in our tests."], "values": {"is_altermagnet": false, "largest_spin_moment_within_a_sphere_μB": 4.02}, "structure": {"cell": {"a": 2.807, "b": 3.653, "c": 14.01}, "sites": [["Mn", "2q", 0, 0, 0.193], ["Mn", "2q", 0, 0, 0.3981], ["Ni", "1a", 0, 0, 0], ["Pt", "1h", 0.5, 0.5, 0.5], ["Pt", "2t", 0.5, 0.5, 0.0967], ["Pt", "2t", 0.5, 0.5, 0.2979]], "relaxed_in": "r²SCAN", "starting_structure": "a calculated one from the Alexandria database"}, "ground_state": {"method": "r²SCAN", "program": "dft", "energy_above_hull_meV_per_atom": 13, "magnetic_order": "antiferromagnetic"}, "notes_on_the_results": {"notes": ["In the calculated order, spins are parallel out to 2.70 Å, and opposed in all of the Mn1–Mn1 pairs at 2.81 Å and in all of the Mn2–Mn2 pairs at 2.81 Å. An element's sites are numbered as they come in the structure. The real crystal's pattern can be another.", "It isn't an altermagnet, since a translation takes one spin's atoms to the other's, which makes the two spins' bands the same at every k-point. None of the orders that were searched is one."]}}